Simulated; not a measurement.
{"material": "monolayer MoSe₂ on Sn(101)", "family": "contacts to monolayer semiconductors", "design": {"channel": "MoSe2", "contact": "Sn", "face": "(101)"}, "system": "monolayer MoSe₂ on Sn(101)", "channel": "MoSe₂", "contact": "Sn", "contact_structure": "white tin", "contact_face": "(101)", "method": "One unstrained sheet on a slab of the contact, relaxed in r²SCAN+rVV10 by our DFT code, with 0.1 eV of Gaussian smearing, from a structure that the learned potential PET-MAD had chosen and relaxed. The free sheet's HSE06 band edges, with spin–orbit shifts from r²SCAN in VASP, are placed by the electrostatic potential at the sheet's innermost atoms. The values are the cells' weighted mean.", "check_against_measurements": {"summary": "Against published spectra of 18 monolayers on clean conductors (such as those of Bruix et al.), hole barriers were 0.20 eV off (root mean square, and 0.64 at worst), and the change from one channel to another 0.13 eV off, while three monolayer transistors' electron barriers (Xing et al. and Liu et al.) were 0.16 to 0.63 eV under the calculated ones. The change from one contact to another is much less sure: in those spectra it was 0.23 eV off, no better than predicting no change (0.20), and in devices, mostly of thicker flakes that were calculated as one sheet, it was 0.34 eV off against 0.42, a gain that rests on one laboratory's series, with only 5 of 14 large calculated changes measured at half their size or more. One more measured contact gave no result, as its relaxation didn't settle. A later comparison, with one spectrum each of MoSSe, WSSe, PtTe₂, phosphorene, arsenene and PbI₂ (such as that of Sakano et al.), was worse: their hole barriers were 0.38 eV off (0.73 for phosphorene), and a change of channel 0.41 eV, against 0.73 for predicting none. Beyond those, only the dichalcogenides of Mo and W, PtSe₂, InSe and GaSe were compared. The other properties, the metallic compounds and most of the other contacts weren't.", "properties": {"electron barrier": {"bar": "missed, with an error of 0.23 eV in a change of contact in spectra, against 0.20 for predicting no change, though it met the bar in devices and, over all the spectra, for a change of channel", "least_change_taken_as_resolved": "0.45 eV"}, "hole barrier": {"bar": "missed, with an error of 0.23 eV in a change of contact in spectra, against 0.20 for predicting no change, though it met the bar in devices and, over all the spectra, for a change of channel", "least_change_taken_as_resolved": "0.45 eV"}}, "failed": {"a barrier's change between two contacts, against spectra": "an error in a change of 0.23 eV, against a bar of 0.40 and 0.20 for predicting no change, though it beat that against devices"}}, "limits": "This is an ideal, clean and static contact to an undoped sheet, unlike a metal that is evaporated straight onto one. The free sheet's edges are moved rigidly, which leaves out the contact's screening of the gap and the mixing of their states. Barriers read from transistors can be far lower. Only pure Fe, Co and Ni have spin, and no charge density wave is looked for, though a contact's free top layer can relax into one. The sheet can shift one thin slab's work function by up to about 0.3 eV.", "definitions": "The electron barrier is the sheet's conduction edge less the Fermi level, and the hole barrier the Fermi level less its valence edge. The spacing is between the two facing planes of atoms. The work of separation parts the two without letting either relax.", "free_sheet": {"structure": "2H", "lattice_A": [3.304, 3.304], "ionisation_energy_eV": 5.622, "electron_affinity_eV": 3.817}, "values": {"electron_barrier_eV": 0.774, "hole_barrier_eV": 1.031, "work_function_of_slab_underside_eV": 4.361, "vacuum_level_change_on_adding_sheet_eV": 0.237, "rigid_work_of_separation_J_per_m2": 0.389, "spacing_between_outer_planes_A": 3.088}, "cells": [{"contact_thickness": "8 planes", "contact_strains": [-0.0072, -0.0223], "area_A2": 37.81, "weight": 0.5, "values": {"electron_barrier_eV": 0.781, "hole_barrier_eV": 1.024, "work_function_of_slab_underside_eV": 4.377, "vacuum_level_change_on_adding_sheet_eV": 0.228, "rigid_work_of_separation_J_per_m2": 0.411, "spacing_between_outer_planes_A": 3.057}, "largest_force_eV_per_A": 0.025, "structure_from_learned_potential": {"cell_A": [[0.0, 5.722, 0.0], [-6.607, 0.0, 0.0], [0.0, 0.0, 29.584]], "symbols": ["Mo", "Se", "Se", "Mo", "Se", "Se", "Mo", "Se", "Se", "Mo", "Se", "Se", "Sn", "Sn", "Sn", "Sn", "Sn", "Sn", "Sn", "Sn", "Sn", "Sn", "Sn", "Sn", "Sn", "Sn", "Sn", "Sn"], "positions_A": [[-4.103, 5.141, 20.926], [-4.107, 7.048, 22.584], [-4.11, 7.05, 19.273], [-5.76, 8.002, 20.927], [-5.754, 9.909, 22.584], [-5.749, 9.909, 19.269], [-0.797, 5.143, 20.925], [-0.804, 7.05, 22.584], [-0.804, 7.05, 19.273], [-2.457, 8.007, 20.925], [-2.451, 9.912, 22.584], [-2.447, 9.914, 19.269], [0.027, 0.003, 16.132], [-3.277, 2.851, 16.12], [-3.739, -0.015, 15.391], [-0.433, 2.865, 15.396], [-1.497, 5.721, 13.381], [-4.8, 2.86, 13.381], [-5.175, 5.721, 12.642], [-1.872, 2.86, 12.642], [-2.994, 5.72, 10.438], [-6.297, 2.859, 10.438], [-0.065, 5.72, 9.717], [-3.368, 2.859, 9.717], [-4.491, 5.719, 7.66], [-1.187, 2.858, 7.66], [-1.562, 5.719, 7.0], [-4.865, 2.858, 7.0]]}, "structure_after_dft": {"cell_A": [[0.0, 5.722, 0.0], [-6.607, 0.0, 0.0], [0.0, 0.0, 29.584]], "symbols": ["Mo", "Se", "Se", "Mo", "Se", "Se", "Mo", "Se", "Se", "Mo", "Se", "Se", "Sn", "Sn", "Sn", "Sn", "Sn", "Sn", "Sn", "Sn", "Sn", "Sn", "Sn", "Sn", "Sn", "Sn", "Sn", "Sn"], "positions_A": [[-4.108, 5.154, 20.88], [-4.114, 7.062, 22.538], [-4.113, 7.066, 19.221], [-5.765, 8.017, 20.88], [-5.758, 9.923, 22.539], [-5.761, 9.929, 19.214], [-0.803, 5.158, 20.886], [-0.808, 7.066, 22.54], [-0.813, 7.062, 19.223], [-2.463, 8.02, 20.884], [-2.457, 9.926, 22.541], [-2.452, 9.926, 19.218], [-0.088, -0.016, 16.151], [-3.42, 2.866, 16.174], [-3.855, -0.002, 15.36], [-0.57, 2.85, 15.367], [-1.497, 5.721, 13.408], [-4.8, 2.86, 13.408], [-5.175, 5.721, 12.629], [-1.872, 2.86, 12.629], [-2.994, 5.72, 10.523], [-6.297, 2.859, 10.523], [-0.065, 5.72, 9.744], [-3.368, 2.859, 9.744], [-4.491, 5.719, 7.759], [-1.187, 2.858, 7.759], [-1.562, 5.719, 7.038], [-4.865, 2.858, 7.038]]}}, {"contact_thickness": "10 planes", "contact_strains": [-0.0072, -0.0223], "area_A2": 37.81, "weight": 0.5, "values": {"electron_barrier_eV": 0.768, "hole_barrier_eV": 1.037, "work_function_of_slab_underside_eV": 4.345, "vacuum_level_change_on_adding_sheet_eV": 0.246, "rigid_work_of_separation_J_per_m2": 0.367, "spacing_between_outer_planes_A": 3.12}, "largest_force_eV_per_A": 0.024, "structure_from_learned_potential": {"cell_A": [[0.0, 5.722, 0.0], [-6.607, 0.0, 0.0], [0.0, 0.0, 32.413]], "symbols": ["Mo", "Se", "Se", "Mo", "Se", "Se", "Mo", "Se", "Se", "Mo", "Se", "Se", "Sn", "Sn", "Sn", "Sn", "Sn", "Sn", "Sn", "Sn", "Sn", "Sn", "Sn", "Sn", "Sn", "Sn", "Sn", "Sn", "Sn", "Sn", "Sn", "Sn"], "positions_A": [[-4.208, -0.586, 23.754], [-4.213, 1.321, 25.412], [-4.215, 1.323, 22.102], [-5.864, 2.275, 23.755], [-5.86, 4.183, 25.411], [-5.854, 4.183, 22.096], [-0.902, -0.583, 23.753], [-0.909, 1.323, 25.412], [-0.909, 1.324, 22.101], [-2.562, 2.28, 23.755], [-2.556, 4.185, 25.413], [-2.553, 4.186, 22.096], [-0.016, -0.001, 18.984], [-3.328, 2.859, 18.976], [-3.777, -0.009, 18.2], [-0.478, 2.861, 18.206], [-1.497, 5.721, 16.216], [-4.8, 2.86, 16.216], [-5.175, 5.721, 15.438], [-1.872, 2.86, 15.438], [-2.994, 5.72, 13.344], [-6.297, 2.859, 13.344], [-0.065, 5.72, 12.587], [-3.368, 2.859, 12.587], [-4.491, 5.719, 10.446], [-1.187, 2.858, 10.446], [-1.562, 5.719, 9.729], [-4.865, 2.858, 9.729], [-5.988, 5.718, 7.67], [-2.684, 2.857, 7.67], [-3.058, 5.718, 7.0], [-6.362, 2.857, 7.0]]}, "structure_after_dft": {"cell_A": [[0.0, 5.722, 0.0], [-6.607, 0.0, 0.0], [0.0, 0.0, 32.413]], "symbols": ["Mo", "Se", "Se", "Mo", "Se", "Se", "Mo", "Se", "Se", "Mo", "Se", "Se", "Sn", "Sn", "Sn", "Sn", "Sn", "Sn", "Sn", "Sn", "Sn", "Sn", "Sn", "Sn", "Sn", "Sn", "Sn", "Sn", "Sn", "Sn", "Sn", "Sn"], "positions_A": [[-4.21, -0.583, 23.76], [-4.215, 1.325, 25.416], [-4.216, 1.325, 22.098], [-5.867, 2.28, 23.759], [-5.862, 4.187, 25.417], [-5.862, 4.188, 22.095], [-0.905, -0.578, 23.761], [-0.911, 1.329, 25.418], [-0.915, 1.329, 22.1], [-2.565, 2.282, 23.76], [-2.558, 4.188, 25.418], [-2.553, 4.191, 22.097], [-0.103, -0.008, 18.974], [-3.425, 2.859, 18.98], [-3.86, -0.008, 18.14], [-0.565, 2.855, 18.145], [-1.497, 5.721, 16.228], [-4.8, 2.86, 16.228], [-5.175, 5.721, 15.383], [-1.872, 2.86, 15.383], [-2.994, 5.72, 13.317], [-6.297, 2.859, 13.317], [-0.065, 5.72, 12.6], [-3.368, 2.859, 12.6], [-4.491, 5.719, 10.496], [-1.187, 2.858, 10.496], [-1.562, 5.719, 9.719], [-4.865, 2.858, 9.719], [-5.988, 5.718, 7.726], [-2.684, 2.857, 7.726], [-3.058, 5.718, 6.986], [-6.362, 2.857, 6.986]]}}], "run_times": ["starting structure from the learned potential PET-MAD, 2 runs (28 to 32 atoms): 21 to 27 s each on 16 vCPUs (AMD EPYC, Intel Xeon).", "r²SCAN+rVV10 relaxation in our DFT code, 2 runs (28 to 32 atoms): 117 to 214 s each on 16 vCPUs (AMD EPYC).", "r²SCAN+rVV10 single point in our DFT code, 2 runs (28 to 32 atoms): 77 to 101 s each on 16 vCPUs (Intel Xeon).", "r²SCAN+rVV10 single points on the whole and its two parts in our DFT code, 2 runs (28 to 32 atoms): 83 to 173 s each on 16 vCPUs (Intel Xeon)."]}